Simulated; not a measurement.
{"formula": "Zn4MnS5", "space_group": "P3m1", "property": "band gap", "method": {"name": "HSE06, without phonons or spin–orbit coupling", "program": "dft", "known_error": "In our tests on eight chalcogenides of divalent manganese, HSE06 missed the measured gap by 0.3 eV on average, and was about 1 eV too narrow in the one oxide."}, "notes": ["Whether the gap is direct is judged in the zone of the magnetic cell, which is twice as large as the crystal's primitive cell and folds its bands.", "Excitations within a partly filled d shell can absorb light far below this gap.", "The remaining notes are on the crystal's structure and ground state.", "A non-collinear magnetic order, of which none was calculated, may be lower.", "r²SCAN can choose the wrong magnetic order, or give one to a crystal that really has none."], "caution": "The crystal's structure or ground state is in some doubt; see the notes after the results.", "values": {"band_gap_eV": 3.08, "gap_type": "direct", "least_direct_gap_eV": 3.08}, "structure": {"cell": {"a": 3.822, "c": 31.553}, "sites": [["Zn", "1a", 0, 0, 0], ["Zn", "1a", 0, 0, 0.1974], ["Zn", "1a", 0, 0, 0.3948], ["Zn", "1a", 0, 0, 0.5922], ["Zn", "1a", 0, 0, 0.7961], ["Zn", "1b", "1/3", "2/3", 0.0987], ["Zn", "1b", "1/3", "2/3", 0.2961], ["Zn", "1b", "1/3", "2/3", 0.4936], ["Mn", "1b", "1/3", "2/3", 0.6946], ["Mn", "1b", "1/3", "2/3", 0.8984], ["S", "1a", 0, 0, 0.0741], ["S", "1a", 0, 0, 0.2715], ["S", "1a", 0, 0, 0.469], ["S", "1a", 0, 0, 0.6663], ["S", "1a", 0, 0, 0.8702], ["S", "1b", "1/3", "2/3", 0.1728], ["S", "1b", "1/3", "2/3", 0.3702], ["S", "1b", "1/3", "2/3", 0.5677], ["S", "1b", "1/3", "2/3", 0.7711], ["S", "1b", "1/3", "2/3", 0.975]], "relaxed_in": "r²SCAN", "starting_structure": "a calculated one from the Materials Project"}, "ground_state": {"method": "r²SCAN", "program": "dft", "energy_above_hull_meV_per_atom": 9, "band_gap_eV": 2.21, "magnetic_order": "antiferromagnetic"}, "notes_on_the_results": {"notes": ["The remaining notes are on the crystal's structure and ground state.", "In its magnetic order, a distortion strains the crystal by up to 0.2% and shifts atoms by up to 0.02 Å, which is averaged out in the structure that is given."]}, "run_times": {"this_property": ["HSE06 single point with band energies (40 atoms, 15 k-points, bands at 8 k-points, spin-polarised): 3.0 min on 32 vCPUs (AMD EPYC)."]}}